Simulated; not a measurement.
{"formula": "LiAl3", "space_group": "Pm-3m", "property": "the elastic constants, and the bulk, shear and Young's moduli", "method": {"name": "small strains, starting from the crystal as relaxed in vdW-DF3-opt2", "program": "VASP 6.6.1", "run_in": "vdW-DF3-opt2", "as_run": ["VASP strained the relaxed crystal, in vdW-DF3-opt2."], "in_general": "The cell is strained slightly along each independent direction, its atoms are relaxed, and the elastic constants are read from the stresses, in the ground state's own method and magnetic order. The moduli are Hill's means for a dense polycrystal at 0 K. They say how a perfect crystal gives at first, and nothing of when it yields or breaks. Our DFT code, VASP or ABINIT gives the forces and stresses, and our own scripts fit the constants to them. Outside our DFT code they also relax the atoms, and they correct VASP's stress for its cutoff."}, "notes": ["VASP strained the relaxed crystal, in vdW-DF3-opt2."], "values": {"bulk_modulus_in_GPa": 64, "shear_modulus_in_GPa": 43, "Young's_modulus_in_GPa": 106}, "structure": {"cell": {"a": 4.014}, "sites": [["Li", "1a", 0, 0, 0], ["Al", "3c", 0, 0.5, 0.5]], "relaxed_in": "vdW-DF3-opt2", "starting_structure": "a calculated one from the Materials Project"}, "notes_on_the_results": {"notes": ["Elastic constants in GPa (atoms relaxed under strains of about 2%): C₁₁ = 134, C₁₂ = 29.4, C₄₄ = 37.9.", "A polycrystal, by Hill's mean: bulk modulus 64.2 GPa, shear modulus 43.1 GPa, Young's modulus 106 GPa, Poisson's ratio 0.23."]}, "run_times": {"this_calculation": ["The learned potential PET-OMat, finite-difference Hessian to precondition DFT's relaxation, 2 runs (4 atoms): 1 s each on 4 vCPUs (AMD EPYC).", "VASP, vdW-DF3-opt2 relaxation in a fixed cell for the elastic constants, 2 runs (4 atoms, 18×18×18 k-mesh, 1 step): 52 to 56 s each on 16 vCPUs (AMD EPYC).", "Together these used 29 vCPU-minutes."]}}